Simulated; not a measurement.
{"material": "amorphous Zr₀.₈Mg₀.₂O₁.₈ on GaN", "family": "amorphous insulators on GaN and silicon carbide", "design": {"channel": "GaN", "host": "Zr", "guest": "Mg", "share": 0.2, "nitrogen": 0}, "what": "one periodic stack of amorphous Zr₀.₈Mg₀.₂O₁.₈ and GaN(0001), with two interfaces", "formula": "Ga120Mg8Zr32H18N120O81", "method": "Quenched from the melt with the learned potential PET-MAD, and partly relaxed in r²SCAN with the channel's inner planes held. The barriers use this stack's line-up, HSE06 edges for the channel, and dielectric-dependent PBE0 edges for the vibrating glass. The channel is two mirrored halves, whose backs are capped with hydrogen and face each other across a gap.", "check_against_measurements": {"summary": "Barriers for holes were compared with 18 photoemission values from three groups, mostly of simple oxides on GaN. A change of insulator within one group's values was 0.63 eV off, against 1.03 eV for predicting no change, but among the metal oxides alone it was hardly better than predicting no change. Barriers for electrons failed the same check (1.6 eV off, no better than no change), and oxynitrides, the interface's own dipole and the other properties are unchecked.", "properties": {"barrier for holes": {"bar": "missed, with an error in a change of 0.63 eV, where 0.5 was allowed and predicting no change gives 1.03", "least_change_taken_as_resolved": "0.65 eV"}}, "failed": {"barrier for electrons": "an error in a change of 1.63 eV, against a bar of 0.50 and 1.60 for predicting no change"}}, "known_limit": "Against 12 measured cases on GaN and SiC, ten of this method's conduction edges were within about 0.8 eV, as often high as low. MgO's was about 3 eV too low, and that of an oxide of Al and Ti 1.5 eV too high. So a change in the barrier for electrons between insulators was no better than predicting none.", "caveats": ["By our own rule, a cell is partly crystallised if its cations' strongest Bragg peak is over half a perfect crystal's. Glassy ones have 0.15 to 0.4 of it, and some lie between.", "The hybrid's gaps of these glasses can miss those of real films by about 2 eV either way. Silica's is 9.9 eV against a measured 8.9 (Afanas'ev and Stesmans, 2000), and MgO's barriers on GaN are 2.3 eV for holes and 0.1 for electrons, against a measured 1.2 and 2.8 (Supardan and colleagues, 2019)."], "against_photoemission": "This very pair wasn't compared. In the check's ZrO₂ on GaN, the insulator's conduction edge over the channel's valence edge is 0.32 eV below one group's measured value, and the barrier for holes is 0.75 eV above one group's measured value. This design may miss by another amount.", "quench_ps": 13.8, "partly_crystallised": false, "strongest_bragg_peak_of_the_cations": 0.366, "barriers_ev": {"electrons": 1.866, "holes": 0.857}, "r2scan_gap_at_one_k_point_ev": 1.95, "largest_force_left_ev_angstrom": 0.286, "structure_from_learned_potential": {"lattice_angstrom": [[9.567, 5.524, 0.0], [-9.567, 5.524, 0.0], [0.0, 0.0, 46.604]], "sites_fractional": [["Ga", 0.0025, 0.5075, 0.6005], ["Ga", 0.1685, 0.839, 0.6015], ["Ga", 0.0016, 0.0003, 0.6013], ["Ga", 0.1677, 0.3342, 0.602], ["Ga", 0.334, 0.6706, 0.6025], ["Ga", 0.3431, 0.1725, 0.6021], ["Ga", 0.501, 0.5052, 0.6035], ["Ga", 0.6686, 0.8352, 0.6041], ["Ga", 0.502, 0.0005, 0.5993], ["Ga", 0.6734, 0.3352, 0.6023], ["Ga", 0.8312, 0.6668, 0.6018], ["Ga", 0.8353, 0.166, 0.6016], ["N", 0.17, 0.6728, 0.5881], ["N", 0.3354, 0.0039, 0.5876], ["N", 0.1718, 0.1683, 0.5889], ["N", 0.3337, 0.5027, 0.5886], ["N", 0.5023, 0.8314, 0.588], ["N", 0.507, 0.3403, 0.5894], ["N", 0.6652, 0.6695, 0.5884], ["N", 0.8343, 0.9999, 0.5887], ["N", 0.6708, 0.1685, 0.5877], ["N", 0.834, 0.5024, 0.5876], ["N", 0.9991, 0.833, 0.5881], ["N", 0.0011, 0.3364, 0.5886], ["Ga", 0.1677, 0.6677, 0.5462], ["Ga", 0.3333, 0.0005, 0.546], ["Ga", 0.1676, 0.167, 0.5466], ["Ga", 0.3339, 0.5007, 0.5468], ["Ga", 0.5006, 0.8321, 0.5464], ["Ga", 0.5012, 0.3349, 0.5469], ["Ga", 0.666, 0.6672, 0.5468], ["Ga", 0.8327, 0.9992, 0.5465], ["Ga", 0.6677, 0.1674, 0.546], ["Ga", 0.833, 0.5003, 0.5461], ["Ga", 0.9996, 0.8329, 0.5463], ["Ga", 0.0002, 0.3336, 0.5465], ["N", 0.0, 0.5, 0.5326], ["N", 0.1667, 0.8333, 0.5326], ["N", 0.0, 0.0, 0.5326], ["N", 0.1667, 0.3333, 0.5326], ["N", 0.3333, 0.6667, 0.5326], ["N", 0.3333, 0.1667, 0.5326], ["N", 0.5, 0.5, 0.5326], ["N", 0.6667, 0.8333, 0.5326], ["N", 0.5, 0.0, 0.5326], ["N", 0.6667, 0.3333, 0.5326], ["N", 0.8333, 0.6667, 0.5326], ["N", 0.8333, 0.1667, 0.5326], ["Ga", 0.0, 0.5, 0.4906], ["Ga", 0.1667, 0.8333, 0.4906], ["Ga", 0.0, 0.0, 0.4906], ["Ga", 0.1667, 0.3333, 0.4906], ["Ga", 0.3333, 0.6667, 0.4906], ["Ga", 0.3333, 0.1667, 0.4906], ["Ga", 0.5, 0.5, 0.4906], ["Ga", 0.6667, 0.8333, 0.4906], ["Ga", 0.5, 0.0, 0.4906], ["Ga", 0.6667, 0.3333, 0.4906], ["Ga", 0.8333, 0.6667, 0.4906], ["Ga", 0.8333, 0.1667, 0.4906], ["N", 0.1667, 0.6667, 0.4769], ["N", 0.3333, 1.0, 0.4769], ["N", 0.1667, 0.1667, 0.4769], ["N", 0.3333, 0.5, 0.4769], ["N", 0.5, 0.8333, 0.4769], ["N", 0.5, 0.3333, 0.4769], ["N", 0.6667, 0.6667, 0.4769], ["N", 0.8333, 1.0, 0.4769], ["N", 0.6667, 0.1667, 0.4769], ["N", 0.8333, 0.5, 0.4769], ["N", 0.0, 0.8333, 0.4769], ["N", 1.0, 0.3333, 0.4769], ["Ga", 0.1667, 0.6667, 0.4349], ["Ga", 0.3333, 1.0, 0.4349], ["Ga", 0.1667, 0.1667, 0.4349], ["Ga", 0.3333, 0.5, 0.4349], ["Ga", 0.5, 0.8333, 0.4349], ["Ga", 0.5, 0.3333, 0.4349], ["Ga", 0.6667, 0.6667, 0.4349], ["Ga", 0.8333, 1.0, 0.4349], ["Ga", 0.6667, 0.1667, 0.4349], ["Ga", 0.8333, 0.5, 0.4349], ["Ga", 0.0, 0.8333, 0.4349], ["Ga", 1.0, 0.3333, 0.4349], ["N", 0.0, 0.5, 0.4211], ["N", 0.1667, 0.8333, 0.4211], ["N", 0.0, 0.0, 0.4211], ["N", 0.1667, 0.3333, 0.4211], ["N", 0.3333, 0.6667, 0.4211], ["N", 0.3333, 0.1667, 0.4211], ["N", 0.5, 0.5, 0.4211], ["N", 0.6667, 0.8333, 0.4211], ["N", 0.5, 0.0, 0.4211], ["N", 0.6667, 0.3333, 0.4211], ["N", 0.8333, 0.6667, 0.4211], ["N", 0.8333, 0.1667, 0.4211], ["Ga", 0.0, 0.5, 0.3791], ["Ga", 0.1667, 0.8333, 0.3791], ["Ga", 0.0, 0.0, 0.3791], ["Ga", 0.1667, 0.3333, 0.3791], ["Ga", 0.3333, 0.6667, 0.3791], ["Ga", 0.3333, 0.1667, 0.3791], ["Ga", 0.5, 0.5, 0.3791], ["Ga", 0.6667, 0.8333, 0.3791], ["Ga", 0.5, 0.0, 0.3791], ["Ga", 0.6667, 0.3333, 0.3791], ["Ga", 0.8333, 0.6667, 0.3791], ["Ga", 0.8333, 0.1667, 0.3791], ["N", 0.1667, 0.6667, 0.3654], ["N", 0.3333, 1.0, 0.3654], ["N", 0.1667, 0.1667, 0.3654], ["N", 0.3333, 0.5, 0.3654], ["N", 0.5, 0.8333, 0.3654], ["N", 0.5, 0.3333, 0.3654], ["N", 0.6667, 0.6667, 0.3654], ["N", 0.8333, 1.0, 0.3654], ["N", 0.6667, 0.1667, 0.3654], ["N", 0.8333, 0.5, 0.3654], ["N", 0.0, 0.8333, 0.3654], ["N", 1.0, 0.3333, 0.3654], ["H", 0.3333, 1.0, 0.3435], ["H", 0.1667, 0.1667, 0.3435], ["H", 0.3333, 0.5, 0.3435], ["H", 0.5, 0.8333, 0.3435], ["H", 0.6667, 0.6667, 0.3435], ["H", 0.6667, 0.1667, 0.3435], ["H", 0.8333, 0.5, 0.3435], ["H", 0.0, 0.8333, 0.3435], ["H", 1.0, 0.3333, 0.3435], ["Ga", 0.0024, 0.5033, 0.9983], ["Ga", 0.1717, 0.8309, 0.9985], ["Ga", 0.0036, 0.0006, 0.0061], ["Ga", 0.1658, 0.3304, 0.999], ["Ga", 0.3328, 0.6609, 0.9999], ["Ga", 0.3318, 0.1633, 0.9997], ["Ga", 0.4978, 0.498, 0.0032], ["Ga", 0.6663, 0.8282, 0.9996], ["Ga", 0.4986, 0.9994, 0.9971], ["Ga", 0.6697, 0.3343, 0.9979], ["Ga", 0.8274, 0.6607, 0.9998], ["Ga", 0.8354, 0.1689, 0.0071], ["N", 0.1671, 0.6652, 0.0138], ["N", 0.3347, 0.9972, 0.0137], ["N", 0.1679, 0.1654, 0.0151], ["N", 0.3297, 0.4959, 0.0154], ["N", 0.501, 0.8341, 0.012], ["N", 0.5015, 0.3287, 0.013], ["N", 0.6674, 0.6655, 0.0156], ["N", 0.8347, 0.0, 0.0137], ["N", 0.6655, 0.1647, 0.013], ["N", 0.8343, 0.4979, 0.0136], ["N", 0.0002, 0.8299, 0.0118], ["N", 0.9999, 0.3366, 0.0138], ["Ga", 0.1669, 0.6664, 0.0553], ["Ga", 0.3336, 0.9993, 0.0552], ["Ga", 0.1688, 0.1685, 0.0566], ["Ga", 0.3328, 0.5, 0.0562], ["Ga", 0.4995, 0.8335, 0.0546], ["Ga", 0.5005, 0.3324, 0.0553], ["Ga", 0.667, 0.6664, 0.0564], ["Ga", 0.8322, 0.9984, 0.0571], ["Ga", 0.664, 0.1664, 0.0558], ["Ga", 0.8336, 0.4991, 0.0552], ["Ga", 0.0004, 0.8308, 0.0557], ["Ga", 0.0024, 0.3364, 0.0561], ["N", 0.0, 0.5, 0.0695], ["N", 0.1667, 0.8333, 0.0695], ["N", 0.0, 0.0, 0.0695], ["N", 0.1667, 0.3333, 0.0695], ["N", 0.3333, 0.6667, 0.0695], ["N", 0.3333, 0.1667, 0.0695], ["N", 0.5, 0.5, 0.0695], ["N", 0.6667, 0.8333, 0.0695], ["N", 0.5, 0.0, 0.0695], ["N", 0.6667, 0.3333, 0.0695], ["N", 0.8333, 0.6667, 0.0695], ["N", 0.8333, 0.1667, 0.0695], ["Ga", 0.0, 0.5, 0.1115], ["Ga", 0.1667, 0.8333, 0.1115], ["Ga", 0.0, 0.0, 0.1115], ["Ga", 0.1667, 0.3333, 0.1115], ["Ga", 0.3333, 0.6667, 0.1115], ["Ga", 0.3333, 0.1667, 0.1115], ["Ga", 0.5, 0.5, 0.1115], ["Ga", 0.6667, 0.8333, 0.1115], ["Ga", 0.5, 0.0, 0.1115], ["Ga", 0.6667, 0.3333, 0.1115], ["Ga", 0.8333, 0.6667, 0.1115], ["Ga", 0.8333, 0.1667, 0.1115], ["N", 0.1667, 0.6667, 0.1252], ["N", 0.3333, 1.0, 0.1252], ["N", 0.1667, 0.1667, 0.1252], ["N", 0.3333, 0.5, 0.1252], ["N", 0.5, 0.8333, 0.1252], ["N", 0.5, 0.3333, 0.1252], ["N", 0.6667, 0.6667, 0.1252], ["N", 0.8333, 1.0, 0.1252], ["N", 0.6667, 0.1667, 0.1252], ["N", 0.8333, 0.5, 0.1252], ["N", 0.0, 0.8333, 0.1252], ["N", 1.0, 0.3333, 0.1252], ["Ga", 0.1667, 0.6667, 0.1672], ["Ga", 0.3333, 1.0, 0.1672], ["Ga", 0.1667, 0.1667, 0.1672], ["Ga", 0.3333, 0.5, 0.1672], ["Ga", 0.5, 0.8333, 0.1672], ["Ga", 0.5, 0.3333, 0.1672], ["Ga", 0.6667, 0.6667, 0.1672], ["Ga", 0.8333, 1.0, 0.1672], ["Ga", 0.6667, 0.1667, 0.1672], ["Ga", 0.8333, 0.5, 0.1672], ["Ga", 0.0, 0.8333, 0.1672], ["Ga", 1.0, 0.3333, 0.1672], ["N", 0.0, 0.5, 0.1809], ["N", 0.1667, 0.8333, 0.1809], ["N", 0.0, 0.0, 0.1809], ["N", 0.1667, 0.3333, 0.1809], ["N", 0.3333, 0.6667, 0.1809], ["N", 0.3333, 0.1667, 0.1809], ["N", 0.5, 0.5, 0.1809], ["N", 0.6667, 0.8333, 0.1809], ["N", 0.5, 0.0, 0.1809], ["N", 0.6667, 0.3333, 0.1809], ["N", 0.8333, 0.6667, 0.1809], ["N", 0.8333, 0.1667, 0.1809], ["Ga", 0.0, 0.5, 0.2229], ["Ga", 0.1667, 0.8333, 0.2229], ["Ga", 0.0, 0.0, 0.2229], ["Ga", 0.1667, 0.3333, 0.2229], ["Ga", 0.3333, 0.6667, 0.2229], ["Ga", 0.3333, 0.1667, 0.2229], ["Ga", 0.5, 0.5, 0.2229], ["Ga", 0.6667, 0.8333, 0.2229], ["Ga", 0.5, 0.0, 0.2229], ["Ga", 0.6667, 0.3333, 0.2229], ["Ga", 0.8333, 0.6667, 0.2229], ["Ga", 0.8333, 0.1667, 0.2229], ["N", 0.1667, 0.6667, 0.2367], ["N", 0.3333, 1.0, 0.2367], ["N", 0.1667, 0.1667, 0.2367], ["N", 0.3333, 0.5, 0.2367], ["N", 0.5, 0.8333, 0.2367], ["N", 0.5, 0.3333, 0.2367], ["N", 0.6667, 0.6667, 0.2367], ["N", 0.8333, 1.0, 0.2367], ["N", 0.6667, 0.1667, 0.2367], ["N", 0.8333, 0.5, 0.2367], ["N", 0.0, 0.8333, 0.2367], ["N", 1.0, 0.3333, 0.2367], ["H", 0.3333, 1.0, 0.2585], ["H", 0.1667, 0.1667, 0.2585], ["H", 0.3333, 0.5, 0.2585], ["H", 0.5, 0.8333, 0.2585], ["H", 0.6667, 0.6667, 0.2585], ["H", 0.6667, 0.1667, 0.2585], ["H", 0.8333, 0.5, 0.2585], ["H", 0.0, 0.8333, 0.2585], ["H", 1.0, 0.3333, 0.2585], ["Zr", 0.8163, 0.9254, 0.8315], ["Zr", 0.2501, 0.2363, 0.7273], ["Zr", 0.5056, 0.8564, 0.8863], ["O", 0.4892, 0.5091, 0.9647], ["O", 0.4351, 0.4663, 0.912], ["Zr", 0.1307, 0.6984, 0.6706], ["Zr", 0.8498, 0.2034, 0.8695], ["O", 0.2199, 0.5133, 0.909], ["Zr", 0.889, 0.0309, 0.6738], ["O", 0.472, 0.3151, 0.8187], ["O", 0.6309, 0.4687, 0.6898], ["O", 0.0031, 0.3908, 0.8567], ["O", 0.7724, 0.1033, 0.8343], ["O", 0.5333, 0.5174, 0.8611], ["Zr", 0.3537, 0.9572, 0.7231], ["O", 0.0079, 0.5318, 0.9586], ["O", 0.497, 0.681, 0.687], ["O", 0.6754, 0.8424, 0.645], ["O", 0.1903, 0.9936, 0.8438], ["O", 0.6907, 0.2478, 0.7925], ["O", 0.1473, 0.3093, 0.9618], ["Zr", 0.9565, 0.6898, 0.8698], ["O", 0.3673, 0.2948, 0.7633], ["O", 0.9466, 0.0928, 0.8703], ["O", 0.8583, 0.1694, 0.6422], ["O", 0.2811, 0.4218, 0.7066], ["O", 0.4873, 0.5197, 0.6436], ["O", 0.7514, 0.6039, 0.9069], ["O", 0.2671, 0.4674, 0.8262], ["O", 0.0108, 0.0068, 0.6411], ["O", 0.8957, 0.8343, 0.8651], ["Zr", 0.6996, 0.1319, 0.7207], ["Zr", 0.6798, 0.6611, 0.6696], ["O", 0.0868, 0.1158, 0.6904], ["Zr", 0.6421, 0.5061, 0.8258], ["O", 0.9692, 0.6482, 0.6957], ["Zr", 0.1937, 0.6561, 0.932], ["Zr", 0.9558, 0.0642, 0.7629], ["O", 0.5843, 0.7492, 0.9075], ["Zr", 0.1296, 0.5412, 0.8301], ["O", 0.8471, 0.6372, 0.7441], ["Zr", 0.4767, 0.7192, 0.8207], ["O", 0.794, 0.6531, 0.6401], ["O", 0.1783, 0.3441, 0.6413], ["O", 0.5194, 0.5798, 0.8017], ["Mg", 0.352, 0.3865, 0.8001], ["O", 0.2235, 0.5775, 0.7444], ["Mg", 0.1751, 0.6827, 0.7707], ["O", 0.5525, 0.6464, 0.746], ["O", 0.3547, 0.1777, 0.6987], ["O", 0.9687, 0.0539, 0.804], ["Mg", 0.6921, 0.0746, 0.7949], ["O", 0.3218, 0.6732, 0.6433], ["O", 0.8509, 0.8359, 0.691], ["Mg", 0.3062, 0.4531, 0.9434], ["Mg", 0.8404, 0.4292, 0.7783], ["Mg", 0.6835, 0.6987, 0.8786], ["O", 0.02, 0.6401, 0.907], ["Zr", 0.9939, 0.8202, 0.7252], ["O", 0.6302, 0.8131, 0.8539], ["Zr", 0.5464, 0.2651, 0.6745], ["O", 0.3134, 0.6334, 0.9611], ["O", 0.7015, 0.3341, 0.9584], ["O", 0.686, 0.4778, 0.7834], ["O", 0.4719, 0.8777, 0.7386], ["O", 0.8565, 0.8627, 0.7519], ["Mg", 0.8035, 0.4928, 0.7147], ["Zr", 0.0652, 0.4026, 0.7249], ["Zr", 0.8892, 0.3418, 0.6632], ["O", 0.5302, 0.1459, 0.7415], ["O", 0.6441, 0.8769, 0.8005], ["Zr", 0.2992, 0.9997, 0.9335], ["O", 0.1127, 0.0373, 0.7422], ["Zr", 0.419, 0.6818, 0.7271], ["O", 0.5095, 0.036, 0.9578], ["O", 0.7969, 0.626, 0.9611], ["O", 0.1698, 0.8228, 0.7462], ["Zr", 0.6343, 0.6493, 0.9391], ["O", 0.4714, 0.1764, 0.9092], ["O", 0.164, 0.8542, 0.6412], ["O", 0.1214, 0.7156, 0.8462], ["O", 0.4601, 0.9395, 0.8504], ["O", 0.9963, 0.5254, 0.6401], ["O", 0.3642, 0.6695, 0.8613], ["O", 0.37, 0.1769, 0.6426], ["O", 0.8054, 0.531, 0.8501], ["Zr", 0.118, 0.0649, 0.8732], ["O", 0.8003, 0.3361, 0.9062], ["Zr", 0.309, 0.4993, 0.6648], ["O", 0.0987, 0.49, 0.6841], ["Zr", 0.3264, 0.4792, 0.8775], ["O", 0.3054, 0.7352, 0.8053], ["O", 0.2987, 0.1251, 0.962], ["Zr", 0.713, 0.6749, 0.77], ["O", 0.505, 0.983, 0.6374], ["O", 0.8926, 0.3981, 0.7393], ["O", 0.6697, 0.0578, 0.897], ["O", 0.6931, 0.3174, 0.6417], ["O", 0.3859, 0.0309, 0.7946], ["Mg", 0.4637, 0.3324, 0.89], ["Zr", 0.6324, 0.1754, 0.9265], ["O", 0.1716, 0.9039, 0.6945], ["Zr", 0.3007, 0.9085, 0.8284], ["O", 0.9145, 0.2225, 0.6978], ["Zr", 0.1887, 0.0439, 0.6647], ["O", 0.195, 0.8246, 0.9591], ["O", 0.737, 0.3059, 0.6941], ["O", 0.2678, 0.2666, 0.8748], ["O", 0.0947, 0.2654, 0.7485], ["O", 0.5133, 0.0591, 0.6903], ["O", 0.7888, 0.096, 0.7558], ["O", 0.0288, 0.5301, 0.7947], ["O", 0.6964, 0.9813, 0.6941], ["O", 0.1486, 0.9783, 0.9068], ["Zr", 0.5145, 0.8774, 0.6684], ["O", 0.6986, 0.8201, 0.9621], ["Zr", 0.8462, 0.5114, 0.9321], ["Zr", 0.5076, 0.2267, 0.782], ["O", 0.7812, 0.7325, 0.8125], ["O", 0.3216, 0.7835, 0.6935], ["O", 0.3454, 0.8403, 0.9116]]}, "structure_after_r2scan": {"lattice_angstrom": [[9.567, 5.524, 0.0], [-9.567, 5.524, 0.0], [0.0, 0.0, 46.604]], "sites_fractional": [["Ga", 0.0011, 0.5078, 0.6009], ["Ga", 0.1674, 0.8394, 0.6016], ["Ga", 0.0003, 0.0008, 0.6014], ["Ga", 0.1671, 0.335, 0.6018], ["Ga", 0.3331, 0.6712, 0.6023], ["Ga", 0.3418, 0.1727, 0.6021], ["Ga", 0.4999, 0.5059, 0.6035], ["Ga", 0.6673, 0.8356, 0.604], ["Ga", 0.5014, 0.0012, 0.5989], ["Ga", 0.6719, 0.3353, 0.6026], ["Ga", 0.8299, 0.6673, 0.6022], ["Ga", 0.8348, 0.1676, 0.6018], ["N", 0.1686, 0.673, 0.5882], ["N", 0.3343, 0.0043, 0.5875], ["N", 0.1707, 0.1688, 0.5888], ["N", 0.3332, 0.5036, 0.5884], ["N", 0.5015, 0.832, 0.5877], ["N", 0.5061, 0.3407, 0.5895], ["N", 0.6645, 0.67, 0.5884], ["N", 0.8336, 0.0013, 0.5887], ["N", 0.6706, 0.1697, 0.5876], ["N", 0.8327, 0.5028, 0.5878], ["N", 0.998, 0.8335, 0.5882], ["N", 0.0005, 0.3374, 0.5886], ["Ga", 0.1674, 0.6677, 0.5463], ["Ga", 0.333, 0.0005, 0.546], ["Ga", 0.1675, 0.167, 0.5467], ["Ga", 0.3339, 0.5009, 0.5468], ["Ga", 0.5006, 0.8321, 0.5463], ["Ga", 0.5013, 0.335, 0.547], ["Ga", 0.666, 0.6673, 0.5469], ["Ga", 0.8326, 0.9995, 0.5467], ["Ga", 0.6679, 0.1678, 0.5461], ["Ga", 0.8328, 0.5004, 0.5464], ["Ga", 0.9993, 0.8328, 0.5465], ["Ga", 0.0001, 0.3339, 0.5466], ["N", 0.0, 0.5, 0.5326], ["N", 0.1667, 0.8333, 0.5326], ["N", 0.0, 0.0, 0.5326], ["N", 0.1667, 0.3333, 0.5326], ["N", 0.3333, 0.6667, 0.5326], ["N", 0.3333, 0.1667, 0.5326], ["N", 0.5, 0.5, 0.5326], ["N", 0.6667, 0.8333, 0.5326], ["N", 0.5, 0.0, 0.5326], ["N", 0.6667, 0.3333, 0.5326], ["N", 0.8333, 0.6667, 0.5326], ["N", 0.8333, 0.1667, 0.5326], ["Ga", 0.0, 0.5, 0.4906], ["Ga", 0.1667, 0.8333, 0.4906], ["Ga", 0.0, 0.0, 0.4906], ["Ga", 0.1667, 0.3333, 0.4906], ["Ga", 0.3333, 0.6667, 0.4906], ["Ga", 0.3333, 0.1667, 0.4906], ["Ga", 0.5, 0.5, 0.4906], ["Ga", 0.6667, 0.8333, 0.4906], ["Ga", 0.5, 0.0, 0.4906], ["Ga", 0.6667, 0.3333, 0.4906], ["Ga", 0.8333, 0.6667, 0.4906], ["Ga", 0.8333, 0.1667, 0.4906], ["N", 0.1667, 0.6667, 0.4769], ["N", 0.3333, 1.0, 0.4769], ["N", 0.1667, 0.1667, 0.4769], ["N", 0.3333, 0.5, 0.4769], ["N", 0.5, 0.8333, 0.4769], ["N", 0.5, 0.3333, 0.4769], ["N", 0.6667, 0.6667, 0.4769], ["N", 0.8333, 1.0, 0.4769], ["N", 0.6667, 0.1667, 0.4769], ["N", 0.8333, 0.5, 0.4769], ["N", 0.0, 0.8333, 0.4769], ["N", 1.0, 0.3333, 0.4769], ["Ga", 0.1667, 0.6667, 0.4349], ["Ga", 0.3333, 1.0, 0.4349], ["Ga", 0.1667, 0.1667, 0.4349], ["Ga", 0.3333, 0.5, 0.4349], ["Ga", 0.5, 0.8333, 0.4349], ["Ga", 0.5, 0.3333, 0.4349], ["Ga", 0.6667, 0.6667, 0.4349], ["Ga", 0.8333, 1.0, 0.4349], ["Ga", 0.6667, 0.1667, 0.4349], ["Ga", 0.8333, 0.5, 0.4349], ["Ga", 0.0, 0.8333, 0.4349], ["Ga", 1.0, 0.3333, 0.4349], ["N", 0.0, 0.5, 0.4211], ["N", 0.1667, 0.8333, 0.4211], ["N", 0.0, 0.0, 0.4211], ["N", 0.1667, 0.3333, 0.4211], ["N", 0.3333, 0.6667, 0.4211], ["N", 0.3333, 0.1667, 0.4211], ["N", 0.5, 0.5, 0.4211], ["N", 0.6667, 0.8333, 0.4211], ["N", 0.5, 0.0, 0.4211], ["N", 0.6667, 0.3333, 0.4211], ["N", 0.8333, 0.6667, 0.4211], ["N", 0.8333, 0.1667, 0.4211], ["Ga", 0.0, 0.5, 0.3791], ["Ga", 0.1667, 0.8333, 0.3791], ["Ga", 0.0, 0.0, 0.3791], ["Ga", 0.1667, 0.3333, 0.3791], ["Ga", 0.3333, 0.6667, 0.3791], ["Ga", 0.3333, 0.1667, 0.3791], ["Ga", 0.5, 0.5, 0.3791], ["Ga", 0.6667, 0.8333, 0.3791], ["Ga", 0.5, 0.0, 0.3791], ["Ga", 0.6667, 0.3333, 0.3791], ["Ga", 0.8333, 0.6667, 0.3791], ["Ga", 0.8333, 0.1667, 0.3791], ["N", 0.1667, 0.6667, 0.3654], ["N", 0.3333, 1.0, 0.3654], ["N", 0.1667, 0.1667, 0.3654], ["N", 0.3333, 0.5, 0.3654], ["N", 0.5, 0.8333, 0.3654], ["N", 0.5, 0.3333, 0.3654], ["N", 0.6667, 0.6667, 0.3654], ["N", 0.8333, 1.0, 0.3654], ["N", 0.6667, 0.1667, 0.3654], ["N", 0.8333, 0.5, 0.3654], ["N", 0.0, 0.8333, 0.3654], ["N", 1.0, 0.3333, 0.3654], ["H", 0.3333, 1.0, 0.3435], ["H", 0.1667, 0.1667, 0.3435], ["H", 0.3333, 0.5, 0.3435], ["H", 0.5, 0.8333, 0.3435], ["H", 0.6667, 0.6667, 0.3435], ["H", 0.6667, 0.1667, 0.3435], ["H", 0.8333, 0.5, 0.3435], ["H", 0.0, 0.8333, 0.3435], ["H", 1.0, 0.3333, 0.3435], ["Ga", 0.0008, 0.5024, 0.9981], ["Ga", 0.1688, 0.8293, 0.9987], ["Ga", 0.0028, 0.0001, 0.0055], ["Ga", 0.1654, 0.3295, 0.9983], ["Ga", 0.3309, 0.6597, 0.9999], ["Ga", 0.3317, 0.1626, 0.9989], ["Ga", 0.4967, 0.4974, 0.0022], ["Ga", 0.6653, 0.827, 0.9991], ["Ga", 0.4975, 0.9976, 0.9974], ["Ga", 0.6695, 0.3334, 0.9981], ["Ga", 0.8255, 0.6589, 0.9996], ["Ga", 0.8349, 0.1685, 0.0068], ["N", 0.1656, 0.6642, 0.0139], ["N", 0.3329, 0.9962, 0.0136], ["N", 0.1677, 0.1646, 0.0147], ["N", 0.3292, 0.4948, 0.0152], ["N", 0.5002, 0.8323, 0.0121], ["N", 0.5011, 0.3289, 0.0127], ["N", 0.6658, 0.6643, 0.0153], ["N", 0.8335, 0.999, 0.0136], ["N", 0.6648, 0.1637, 0.0132], ["N", 0.8338, 0.4973, 0.0137], ["N", 0.9978, 0.8289, 0.012], ["N", 0.0002, 0.3361, 0.0135], ["Ga", 0.1666, 0.6662, 0.0553], ["Ga", 0.3333, 0.9994, 0.055], ["Ga", 0.1689, 0.1685, 0.0562], ["Ga", 0.3329, 0.4998, 0.0559], ["Ga", 0.4993, 0.8332, 0.0546], ["Ga", 0.5003, 0.3325, 0.055], ["Ga", 0.6665, 0.6661, 0.0561], ["Ga", 0.8321, 0.9983, 0.0568], ["Ga", 0.6639, 0.1663, 0.0558], ["Ga", 0.8336, 0.4993, 0.0552], ["Ga", 0.0, 0.8308, 0.0555], ["Ga", 0.0026, 0.3366, 0.0558], ["N", 0.0, 0.5, 0.0695], ["N", 0.1667, 0.8333, 0.0695], ["N", 0.0, 0.0, 0.0695], ["N", 0.1667, 0.3333, 0.0695], ["N", 0.3333, 0.6667, 0.0695], ["N", 0.3333, 0.1667, 0.0695], ["N", 0.5, 0.5, 0.0695], ["N", 0.6667, 0.8333, 0.0695], ["N", 0.5, 0.0, 0.0695], ["N", 0.6667, 0.3333, 0.0695], ["N", 0.8333, 0.6667, 0.0695], ["N", 0.8333, 0.1667, 0.0695], ["Ga", 0.0, 0.5, 0.1115], ["Ga", 0.1667, 0.8333, 0.1115], ["Ga", 0.0, 0.0, 0.1115], ["Ga", 0.1667, 0.3333, 0.1115], ["Ga", 0.3333, 0.6667, 0.1115], ["Ga", 0.3333, 0.1667, 0.1115], ["Ga", 0.5, 0.5, 0.1115], ["Ga", 0.6667, 0.8333, 0.1115], ["Ga", 0.5, 0.0, 0.1115], ["Ga", 0.6667, 0.3333, 0.1115], ["Ga", 0.8333, 0.6667, 0.1115], ["Ga", 0.8333, 0.1667, 0.1115], ["N", 0.1667, 0.6667, 0.1252], ["N", 0.3333, 1.0, 0.1252], ["N", 0.1667, 0.1667, 0.1252], ["N", 0.3333, 0.5, 0.1252], ["N", 0.5, 0.8333, 0.1252], ["N", 0.5, 0.3333, 0.1252], ["N", 0.6667, 0.6667, 0.1252], ["N", 0.8333, 1.0, 0.1252], ["N", 0.6667, 0.1667, 0.1252], ["N", 0.8333, 0.5, 0.1252], ["N", 0.0, 0.8333, 0.1252], ["N", 1.0, 0.3333, 0.1252], ["Ga", 0.1667, 0.6667, 0.1672], ["Ga", 0.3333, 1.0, 0.1672], ["Ga", 0.1667, 0.1667, 0.1672], ["Ga", 0.3333, 0.5, 0.1672], ["Ga", 0.5, 0.8333, 0.1672], ["Ga", 0.5, 0.3333, 0.1672], ["Ga", 0.6667, 0.6667, 0.1672], ["Ga", 0.8333, 1.0, 0.1672], ["Ga", 0.6667, 0.1667, 0.1672], ["Ga", 0.8333, 0.5, 0.1672], ["Ga", 0.0, 0.8333, 0.1672], ["Ga", 1.0, 0.3333, 0.1672], ["N", 0.0, 0.5, 0.1809], ["N", 0.1667, 0.8333, 0.1809], ["N", 0.0, 0.0, 0.1809], ["N", 0.1667, 0.3333, 0.1809], ["N", 0.3333, 0.6667, 0.1809], ["N", 0.3333, 0.1667, 0.1809], ["N", 0.5, 0.5, 0.1809], ["N", 0.6667, 0.8333, 0.1809], ["N", 0.5, 0.0, 0.1809], ["N", 0.6667, 0.3333, 0.1809], ["N", 0.8333, 0.6667, 0.1809], ["N", 0.8333, 0.1667, 0.1809], ["Ga", 0.0, 0.5, 0.2229], ["Ga", 0.1667, 0.8333, 0.2229], ["Ga", 0.0, 0.0, 0.2229], ["Ga", 0.1667, 0.3333, 0.2229], ["Ga", 0.3333, 0.6667, 0.2229], ["Ga", 0.3333, 0.1667, 0.2229], ["Ga", 0.5, 0.5, 0.2229], ["Ga", 0.6667, 0.8333, 0.2229], ["Ga", 0.5, 0.0, 0.2229], ["Ga", 0.6667, 0.3333, 0.2229], ["Ga", 0.8333, 0.6667, 0.2229], ["Ga", 0.8333, 0.1667, 0.2229], ["N", 0.1667, 0.6667, 0.2367], ["N", 0.3333, 1.0, 0.2367], ["N", 0.1667, 0.1667, 0.2367], ["N", 0.3333, 0.5, 0.2367], ["N", 0.5, 0.8333, 0.2367], ["N", 0.5, 0.3333, 0.2367], ["N", 0.6667, 0.6667, 0.2367], ["N", 0.8333, 1.0, 0.2367], ["N", 0.6667, 0.1667, 0.2367], ["N", 0.8333, 0.5, 0.2367], ["N", 0.0, 0.8333, 0.2367], ["N", 1.0, 0.3333, 0.2367], ["H", 0.3333, 1.0, 0.2585], ["H", 0.1667, 0.1667, 0.2585], ["H", 0.3333, 0.5, 0.2585], ["H", 0.5, 0.8333, 0.2585], ["H", 0.6667, 0.6667, 0.2585], ["H", 0.6667, 0.1667, 0.2585], ["H", 0.8333, 0.5, 0.2585], ["H", 0.0, 0.8333, 0.2585], ["H", 1.0, 0.3333, 0.2585], ["Zr", 0.8013, 0.9394, 0.8294], ["Zr", 0.2452, 0.2389, 0.7269], ["Zr", 0.4987, 0.8575, 0.8869], ["O", 0.4863, 0.5099, 0.9638], ["O", 0.4282, 0.4462, 0.9105], ["Zr", 0.1245, 0.6997, 0.6709], ["Zr", 0.8378, 0.2069, 0.8678], ["O", 0.2249, 0.5159, 0.9089], ["Zr", 0.8872, 0.036, 0.6738], ["O", 0.4635, 0.3199, 0.8181], ["O", 0.6291, 0.4726, 0.6895], ["O", 0.9918, 0.3962, 0.8562], ["O", 0.7522, 0.1119, 0.8327], ["O", 0.5296, 0.567, 0.8553], ["Zr", 0.3478, 0.9595, 0.7225], ["O", 0.0019, 0.5247, 0.9584], ["O", 0.494, 0.6838, 0.6861], ["O", 0.6719, 0.8435, 0.6445], ["O", 0.1906, 0.0061, 0.8396], ["O", 0.6967, 0.2621, 0.7889], ["O", 0.1484, 0.3059, 0.9611], ["Zr", 0.9439, 0.6803, 0.8699], ["O", 0.3627, 0.2927, 0.7625], ["O", 0.9289, 0.09, 0.8657], ["O", 0.8577, 0.1751, 0.6422], ["O", 0.279, 0.4261, 0.7062], ["O", 0.4859, 0.5216, 0.6433], ["O", 0.7572, 0.6164, 0.9062], ["O", 0.2674, 0.4728, 0.8271], ["O", 0.0082, 0.0096, 0.641], ["O", 0.9051, 0.841, 0.866], ["Zr", 0.6849, 0.122, 0.7205], ["Zr", 0.6787, 0.6653, 0.6699], ["O", 0.0847, 0.1212, 0.6899], ["Zr", 0.6306, 0.5095, 0.8254], ["O", 0.9642, 0.6541, 0.6957], ["Zr", 0.1862, 0.6471, 0.9316], ["Zr", 0.9472, 0.0709, 0.7624], ["O", 0.5707, 0.7369, 0.9076], ["Zr", 0.1311, 0.5506, 0.8315], ["O", 0.8429, 0.643, 0.7444], ["Zr", 0.4747, 0.7067, 0.8229], ["O", 0.7938, 0.6576, 0.6403], ["O", 0.1785, 0.3485, 0.6408], ["O", 0.5066, 0.5771, 0.7974], ["Mg", 0.3407, 0.3851, 0.7986], ["O", 0.2294, 0.5854, 0.7451], ["Mg", 0.1803, 0.6891, 0.7717], ["O", 0.5585, 0.6515, 0.7424], ["O", 0.3498, 0.1804, 0.6982], ["O", 0.9625, 0.0617, 0.8035], ["Mg", 0.651, 0.0676, 0.7939], ["O", 0.322, 0.6766, 0.6428], ["O", 0.8493, 0.8415, 0.6913], ["Mg", 0.3051, 0.455, 0.9426], ["Mg", 0.8468, 0.4465, 0.7782], ["Mg", 0.69, 0.7184, 0.8779], ["O", 0.0148, 0.6352, 0.9072], ["Zr", 0.9893, 0.8254, 0.7257], ["O", 0.6288, 0.8348, 0.8558], ["Zr", 0.543, 0.2678, 0.675], ["O", 0.3072, 0.6294, 0.9616], ["O", 0.7034, 0.3309, 0.9591], ["O", 0.6831, 0.4859, 0.784], ["O", 0.4818, 0.8899, 0.7363], ["O", 0.8517, 0.8678, 0.7527], ["Mg", 0.802, 0.498, 0.7151], ["Zr", 0.0671, 0.4116, 0.7252], ["Zr", 0.8835, 0.3428, 0.6642], ["O", 0.5166, 0.1445, 0.7413], ["O", 0.6283, 0.8782, 0.8013], ["Zr", 0.2987, 0.9897, 0.9343], ["O", 0.1046, 0.0411, 0.7417], ["Zr", 0.4209, 0.6888, 0.7264], ["O", 0.5048, 0.028, 0.9584], ["O", 0.7916, 0.6211, 0.9612], ["O", 0.1724, 0.8299, 0.7472], ["Zr", 0.6341, 0.6492, 0.9382], ["O", 0.4696, 0.1607, 0.9108], ["O", 0.1618, 0.8558, 0.6412], ["O", 0.1162, 0.7226, 0.8474], ["O", 0.444, 0.9567, 0.8574], ["O", 0.992, 0.5255, 0.6403], ["O", 0.3537, 0.6745, 0.8621], ["O", 0.3656, 0.1781, 0.6424], ["O", 0.7922, 0.529, 0.8491], ["Zr", 0.0997, 0.0567, 0.869], ["O", 0.793, 0.3366, 0.9059], ["Zr", 0.3084, 0.5024, 0.6645], ["O", 0.0944, 0.4935, 0.6843], ["Zr", 0.3343, 0.4824, 0.8762], ["O", 0.3091, 0.7408, 0.8076], ["O", 0.3054, 0.1296, 0.9609], ["Zr", 0.7058, 0.6794, 0.7697], ["O", 0.5052, 0.9874, 0.6369], ["O", 0.907, 0.4238, 0.7395], ["O", 0.6718, 0.0557, 0.8986], ["O", 0.6897, 0.3182, 0.6421], ["O", 0.4319, 0.0422, 0.7982], ["Mg", 0.3622, 0.2515, 0.9027], ["Zr", 0.6345, 0.172, 0.9274], ["O", 0.1671, 0.907, 0.6948], ["Zr", 0.3048, 0.9161, 0.8294], ["O", 0.9089, 0.2251, 0.6985], ["Zr", 0.1855, 0.0462, 0.6646], ["O", 0.18, 0.8188, 0.9594], ["O", 0.7301, 0.3062, 0.6957], ["O", 0.2385, 0.2657, 0.873], ["O", 0.0925, 0.2712, 0.7489], ["O", 0.506, 0.0597, 0.6895], ["O", 0.7756, 0.0941, 0.7557], ["O", 0.0329, 0.5421, 0.796], ["O", 0.6916, 0.9826, 0.6926], ["O", 0.186, 0.0305, 0.9047], ["Zr", 0.5092, 0.8782, 0.6676], ["O", 0.6987, 0.8195, 0.9616], ["Zr", 0.8413, 0.5093, 0.9319], ["Zr", 0.5115, 0.2368, 0.7816], ["O", 0.7611, 0.7374, 0.8139], ["O", 0.316, 0.7834, 0.6935], ["O", 0.3356, 0.8334, 0.9136]]}, "definitions": "The barrier for holes is the channel's valence edge less the insulator's, and that for electrons is the insulator's conduction edge less the channel's. By our own rule, the glass's valence edge passes over one filled level for every 20 anions, which in oxides usually puts it 0.2 to 0.7 eV under the highest, and with nitrogen can put it further. Its conduction edge passes over up to as many empty levels that are spread over fewer than ten atoms.", "run_times": ["r²SCAN and HSE06 on the channel's crystal (4 atoms): 11 s on 16 vCPUs (Intel Xeon).", "melt, quench and vibrations of the glass with PET-MAD, 6 runs (98 atoms): 1,348 to 2,539 s each on 4 vCPUs (AMD EPYC).", "r²SCAN relaxation of the glass in the DFT code, 6 runs (98 atoms): 128 to 372 s each on 16 vCPUs (AMD EPYC, Intel Xeon).", "levels of the glass in the DFT code, once with HSE06 and twice with dielectric-dependent PBE0, 6 runs (98 atoms): 221 to 658 s each on 16 vCPUs (AMD EPYC, Intel Xeon).", "melt and quench of the insulator on the channel with PET-MAD, 10 runs (289 atoms): 617 to 16,300 s each on 16 vCPUs (AMD EPYC, Intel Xeon).", "r²SCAN relaxation of the stack in the DFT code, 10 runs (379 atoms): 373 to 605 s each on 16 vCPUs (AMD EPYC, Intel Xeon)."]}